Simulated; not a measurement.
{"formula": "Al11O15N", "space_group": "P1", "property": "point defect", "of": {"defect": "N on O's site", "site": ["O", "1a", 0.7754, 0.7425, 0.9853]}, "method": {"name": "r²SCAN supercell at one k-point, searched from several starting structures in PBEsol, relaxed in VASP, given its energies by single points in our DFT code, corrected for its size, and set against HSE06's band edges", "program": "VASP 6.6.1 for the supercells' structures, with our DFT code for their energies, our DFT code for the band edges and the permittivity, and pydefect 0.10.1 for the correction", "known_error": "This sort of defect wasn't checked systematically, but donors' levels deeper than 0.1 eV were 0.4 eV from measured ones on average, and anion vacancies' 0.6 eV; formation energies were 0.5 eV off for Schottky and Frenkel pairs, nearly all in halides, and a like calculation of neutral oxygen vacancies was 0.8 eV off. All those tests but the oxygen vacancies' had VASP's energies for the supercells, and not our DFT code's. The cells weren't relaxed again in our DFT code, which would usually change the energies only slightly. A capture's relaxation and emission peak are more sensitive to that."}, "notes": ["Charges from +1 to −1 were calculated, in a supercell of 108 atoms whose images lie 11.1 Å apart. There, at one mean-value k-point, away from Γ, VASP relaxed eleven defect structures with PBEsol, and then, with r²SCAN, the best at each charge that the defect held. A relaxation stops, often at its first step in the second functional, once it is predicted to gain under 4 meV more in the first or 8 meV in the second, and that gain is counted. One that runs out of steps may have up to 50 meV left. The size correction (after Kumagai and Oba) uses a static permittivity of 8.5 to 9.1 by axis. Of three sites it is on the one that is lowest at a charge of −1, by 0.23 and 1.38 eV in PBEsol. Its other charges were started only there, and on another site its levels may differ. Of the 15 sites that O has, only three were calculated.", "But for a few atoms, the crystal's cell is nearly 2 copies of a smaller one. The smaller cell's bands and phonon branches are folded into this one's zone, so a gap may be direct, or a state or mode lie at Γ, only by that folding.", "The remaining notes are on the crystal's structure and ground state.", "The gap in r²SCAN is typically 20 to 30% too narrow, by our tests."], "caution": "Some of these results are doubtful; see the notes after them.", "values": {"host_band_gap_eV": 5.96, "stable_charges": null, "transition_levels": [{"charges": "+1/0", "above_valence_band_eV": null, "below_conduction_band_eV": null}, {"charges": "0/-1", "above_valence_band_eV": null, "below_conduction_band_eV": null}], "formation_energy_with_fermi_level_at_valence_band_top_eV": {"+1": null, "0": 2.31, "-1": 3.82}, "formation_energy_with_fermi_level_in_mid_gap_eV": 0.84, "growth_for_these_energies": {"favours_the_defect": "most", "chemical_potentials_from_elements_at_0_K_eV": {"N": -1.03, "O": -4.03}, "in_equilibrium_with": ["the phases into which the crystal would decompose, in its place", "N₂ gas at 1000 K and 1 bar", "solid AlN from the Materials Project", "solid Al₂O₃ from the Materials Project"]}, "opposite_growth": {"chemical_potentials_from_elements_at_0_K_eV": {"N": -3.26, "O": -5.51}, "in_equilibrium_with": ["the phases into which the crystal would decompose, in its place", "elemental Al", "solid AlN from the Materials Project", "solid Al₂O₃ from the Materials Project"], "adds_to_formation_energy_eV": 0.74}, "unpaired_electrons": {"+1": null, "0": 1, "-1": 0}, "capture_of_a_carrier": {"charge_before": 0, "captures": "electron", "zero_phonon_line_eV": 4.45, "relaxation_energy_eV": 1.27, "mean_phonon_energy_meV": 82, "huang_rhys_factor": 15.5, "classical_barrier_to_nonradiative_capture_eV": 1.98, "emission_peak_if_radiative_eV": 3.18, "emission_width_at_300_K_eV": 0.79}}, "structure": {"cell": {"a": 5.58, "b": 5.642, "c": 7.872, "alpha": 89.85, "beta": 88.84, "gamma": 89.77}, "sites": [["Al", "1a", 0, 0, 0], ["Al", "1a", 0.0009, 0.4875, 0.0002], ["Al", "1a", 0.0145, 0.2455, 0.6168], ["Al", "1a", 0.0311, 0.7396, 0.3555], ["Al", "1a", 0.2668, 0.2421, 0.2382], ["Al", "1a", 0.2721, 0.7498, 0.7372], ["Al", "1a", 0.5007, 0.745, 0.1191], ["Al", "1a", 0.5196, 0.236, 0.8568], ["Al", "1a", 0.5343, 0.002, 0.4844], ["Al", "1a", 0.5328, 0.4884, 0.4743], ["Al", "1a", 0.7596, 0.7499, 0.738], ["O", "1a", 0.0163, 0.9745, 0.7453], ["O", "1a", 0.0171, 0.5157, 0.7461], ["O", "1a", 0.035, 0.4869, 0.2278], ["O", "1a", 0.0365, 0.9951, 0.2283], ["O", "1a", 0.242, 0.7405, 0.978], ["O", "1a", 0.2484, 0.2436, 0.9927], ["O", "1a", 0.2812, 0.2465, 0.4818], ["O", "1a", 0.283, 0.7342, 0.4968], ["O", "1a", 0.497, 0.4889, 0.245], ["O", "1a", 0.4975, 0.9958, 0.2508], ["O", "1a", 0.5161, 0.5079, 0.7297], ["O", "1a", 0.7531, 0.2488, 0.4987], ["O", "1a", 0.7619, 0.7383, 0.4896], ["O", "1a", 0.7754, 0.7425, 0.9853], ["O", "1a", 0.7877, 0.2458, 0.972], ["N", "1a", 0.5149, 0.9737, 0.727]], "relaxed_in": "r²SCAN", "starting_structure": "a calculated one from the Materials Project"}, "ground_state": {"method": "r²SCAN", "program": "our DFT code", "energy_above_hull_meV_per_atom": 53, "magnetic_order": "none"}, "notes_on_the_results": {"notes": ["Aligned by the mean electrostatic potential, HSE06's valence-band top lies 0.82 eV below r²SCAN's, and its conduction-band bottom 0.07 eV above r²SCAN's, whose gap is 5.06 eV with the supercell's settings. Unless it is said below, a deep level stays put while those edges move, so its depth changes by that edge's shift.", "The formation energies and levels are from single points in our DFT code with r²SCAN, at the same k-point, on the structures that VASP relaxed: the perfect cell's and the defect's at charges of +1, 0 and −1. The elements' energies are our DFT code's too, as the chemical potentials are. The structures, the spins, the orbitals that decide which states count and the relaxation that follows a capture are VASP's. So are r²SCAN's own gap and band edges above, and the energy by which the perfect crystal traps a carrier, which therefore compares only roughly with the energies here.", "At a charge of −1, it has 4 Al at 1.80 to 1.88 Å, where O had 4 Al at 1.84 to 1.95 Å. At a charge of 0, with one unpaired electron and 79% of the atoms' spin on two N, it has 4 Al at 1.84 to 1.96 Å, where O had 4 Al at 1.84 to 1.95 Å. At a charge of +1, it has 1 N at 1.74 Å and 3 Al at 1.87 to 1.97 Å, where O had 4 Al at 1.84 to 1.95 Å (of which 1 Al is now 2.39 Å away), and lies 0.5 Å off the site.", "These energies put the crystal 53 meV per atom above its competing phases of other formulas, so it is taken as level with them, which narrows the chemical potentials' range or fixes them.", "At a charge of 0 the defect can capture an electron from the conduction-band bottom, which frees 4.45 eV. The atoms then move, by 1.3 amu^½ Å in mass-weighted distance, and give 1.27 eV to phonons, so the emission peaks at 3.18 eV. Of that relaxation, 0.40 eV is the correction for the cell's size, mostly for the ions' polarisation beyond it. The motion and its forces are only those within the cell. By the forces that set off that motion, the phonons' mean energy is 82 meV, and so the Huang–Rhys factor is 16. That makes the band 0.76 eV wide at half its height in the cold, and 0.79 eV at 300 K. The two states' parabolas cross 2.0 eV up, which is the classical barrier to capture without light. Any error in HSE06's gap passes into these energies. Stiff modes rule the phonons' mean energy, so the Huang–Rhys factor is a lower bound. In our tests in GaN, this method's emission peaks were 0.15 to 0.9 eV too low.", "N₂ and O₂ are taken as no richer than at 1000 K and 1 bar, and all else is at 0 K. With the Fermi level less than 2.14 eV below the conduction-band bottom its energy is below zero, so it would form until it had pushed the Fermi level back. No growth is in equilibrium with so unstable a crystal. Its own atoms' chemical potentials are on average 0.05 eV higher than those that are used, and one element's may be many times that, which would shift the formation energies, but not the levels.", "By this method, the last hole at a charge of +1 is bound hardly more deeply, if at all, than one that traps itself in the perfect crystal, which gains 1.19 eV with its self-interaction avoided. So it may belong or pass to the host, and that charge may not be stable. Only the nearest neighbours are listed, so longer bonds may be left out. HSE06 often makes so wide a gap too narrow, by a few tenths of an eV or, in the widest, by over 2 eV, so levels may lie further from one edge or both than is given, and one just inside the true gap may be missed. The edges' error also passes into the formation energies of charged states, and of those with a shallow or localised carrier.", "With two or more holes, this defect may have a lower structure than the search found, since the atoms around it can then bond or move in more ways than were tried. So the values that this is likeliest to change aren't given, and the others are for the structures that were found."]}, "run_times": {"this_property": ["Our DFT code, r²SCAN single point (27 atoms, 36 k-points): 31 s on 4 vCPUs (Intel Xeon Platinum 8375C).", "Our DFT code, HSE06 single point with band energies (27 atoms, 24 k-points, bands at 1 k-point): 1.7 min on 16 vCPUs (AMD EPYC).", "Our DFT code, r²SCAN single point with band energies (27 atoms, 72 k-points, bands at 4 k-points): 13 s on 16 vCPUs (AMD EPYC).", "Our DFT code, r²SCAN DFPT Γ-point phonons, permittivity and Born charges with their ground state (27 atoms, 36 k-points, further k-points of its own for the field's response): 62 s on 16 vCPUs (AMD EPYC).", "pydefect, finite-size charge corrections, 12 runs: 2 s each on 4 vCPUs, summing to 24 s.", "Our DFT code, r²SCAN single point, 4 runs (108 atoms, 1 k-point): from 38 s to 85 s (spin-polarised) on 4 vCPUs (Intel Xeon), summing to 3.5 min.", "Its runs, timed or not, include those on the perfect crystal, and any on an element, but not those behind its hull of competing phases."]}}